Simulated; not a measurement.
{"formula": "Sc3ZrCo8", "space_group": "R3m", "property": "electric field gradients and quadrupole couplings", "method": {"name": "r²SCAN", "program": "dft", "known_error": "In our tests on 74 crystals, none a known magnet or with a U, 83 quadrupole couplings lay typically 10% from the measured ones, but small ones can be far off, and in four salts with nearly degenerate d orbitals Fe's Mössbauer splittings were mostly 1.6 to 3 times too large."}, "notes": ["The gradients are for atoms at rest. Vzz is the tensor's principal value of largest size. A coupling is the size of eQVzz/h, for the isotope's tabulated quadrupole moment Q (Stone, IAEA, INDC(NDS)-0833, 2021). A site's number counts its element's sites in the structure's order.", "The gradients are those of the magnetic state, whose order, uneven filling of the orbitals or slight distortion can give a site a gradient or an asymmetry that the structure's symmetry forbids. Where it makes a site's atoms differ, the largest is given. An NQR line leaves out the hyperfine field of that order, which would split it.", "The remaining notes are on the crystal's structure and ground state.", "r²SCAN puts the magnetic metals Cr, Fe and Co too low in energy beside many of their compounds, so one that has been made can seem unstable, most of all where that element is among its competing phases.", "r²SCAN can give a metal moments that are too large, or that the real one lacks, and can choose the wrong order."], "caution": "Some of these results are doubtful; see the notes after them.", "structure": {"cell": {"a": 4.88, "c": 23.907}, "sites": [["Sc", "3a", 0, 0, 0], ["Sc", "3a", 0, 0, 0.1242], ["Sc", "3a", 0, 0, 0.4977], ["Zr", "3a", 0, 0, 0.6233], ["Co", "3a", 0, 0, 0.3115], ["Co", "3a", 0, 0, 0.8112], ["Co", "9b", 0.1665, 0.8335, 0.8948], ["Co", "9b", 0.1667, 0.8333, 0.3945]], "relaxed_in": "r²SCAN", "starting_structure": "a calculated one from the Alexandria database"}, "values": {"sites": {"Sc1": {"Vzz_1e21_V_per_m2": 0.38, "asymmetry": 0.0, "Vzz_axis": "along c (towards a neighbouring Sc)", "isotope": "45Sc", "quadrupole_coupling_size_MHz": 2.04, "highest_NQR_line_MHz": 0.438}, "Sc2": {"Vzz_1e21_V_per_m2": 0.05, "asymmetry": 0.0, "Vzz_axis": "along c (towards a neighbouring Sc)", "isotope": "45Sc", "quadrupole_coupling_size_MHz": 0.269, "highest_NQR_line_MHz": 0.058}, "Sc3": {"Vzz_1e21_V_per_m2": -0.39, "asymmetry": 0.0, "Vzz_axis": "along c (towards a neighbouring Zr)", "isotope": "45Sc", "quadrupole_coupling_size_MHz": 2.1, "highest_NQR_line_MHz": 0.449}, "Zr": {"Vzz_1e21_V_per_m2": -0.16, "asymmetry": 0.0, "isotope": "91Zr", "quadrupole_coupling_size_MHz": 0.695, "highest_NQR_line_MHz": 0.208}, "Co1": {"Vzz_1e21_V_per_m2": -4.78, "asymmetry": 0.0, "isotope": "59Co", "quadrupole_coupling_size_MHz": 48.5, "highest_NQR_line_MHz": 10.4}, "Co2": {"Vzz_1e21_V_per_m2": -4.79, "asymmetry": 0.0, "isotope": "59Co", "quadrupole_coupling_size_MHz": 48.6, "highest_NQR_line_MHz": 10.4}, "Co3": {"Vzz_1e21_V_per_m2": -4.7, "asymmetry": 0.17, "isotope": "59Co", "quadrupole_coupling_size_MHz": 47.7, "highest_NQR_line_MHz": 10.2}, "Co4": {"Vzz_1e21_V_per_m2": -4.86, "asymmetry": 0.12, "isotope": "59Co", "quadrupole_coupling_size_MHz": 49.4, "highest_NQR_line_MHz": 10.6}}}, "ground_state": {"method": "r²SCAN", "program": "dft", "energy_above_hull_meV_per_atom": 7, "magnetic_order": "ferromagnetic"}, "notes_on_the_results": {"notes": ["At Zr, Co1, Co2, Co3 and Co4, a coarser mesh of k-points may change the gradient by up to a quarter, or by 0.04 × 10²¹ V/m² where it is small."]}, "run_times": {"this_property": ["r²SCAN single point with electric field gradients, 2 runs (12 atoms, spin-polarised): 66 s (500 k-points) and 95 s (1,323 k-points) on 16 vCPUs (AMD EPYC)."]}}